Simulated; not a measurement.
{"formula": "Sc3Co7Zn2", "space_group": "R-3m", "property": "magnetic ground state among collinear orders", "method": {"name": "r²SCAN", "program": "dft", "known_error": "On metals of V to Ni other than oxides and halides in our tests, it told rightly whether a magnet has a net moment or is an antiferromagnet in 82 of 96, made strong magnets' net moments 14% too large on average, and gave moments to 13 of 22 that have no magnetic order. Its competing phases and elements may have used any of our builds. Put on one zero, their energies agreed within 0.13 meV per atom in nine of ten, but about one magnetic run in fifty ended in another state."}, "notes": ["The moments are spins alone, and a site's is that within a sphere whose radius is about 0.4 of its atom's shortest bond.", "A label such as Sc1 counts that element's sites, in the structure's order.", "Moments that are too large can reverse the polarisation's sign, as they do in iron.", "r²SCAN puts the magnetic metals Cr, Fe and Co too low in energy beside many of their compounds, so one that has been made can seem unstable, most of all where that element is among its competing phases.", "In our tests r²SCAN made most magnetic metals' net moments too large, a few by over half. A weak moment can be several times too large, and even a large one may not be real."], "caution": "Some of these results are doubtful; see the notes after them.", "structure": {"cell": {"a": 4.868, "c": 24.188}, "sites": [["Sc", "3a", 0, 0, 0], ["Sc", "6c", 0, 0, 0.1408], ["Co", "3b", 0, 0, 0.5], ["Co", "18h", 0.1659, 0.8341, 0.2484], ["Zn", "6c", 0, 0, 0.3333]], "relaxed_in": "r²SCAN", "starting_structure": "a calculated one from the Alexandria database"}, "values": {"magnetic_order": "ferromagnetic", "kind_of_order_is_decided_in_this_method": false, "net_moment_μB_per_formula_unit": 8.97, "magnetisation_T": 0.63, "site_moments_μB": {"Sc1": -0.29, "Sc2": -0.35, "Co1": 1.66, "Co2": 1.69, "Zn": -0.05}, "spin_polarisation_at_fermi_level_percent": -41, "list_of_orders": [{"order": "parallel spins", "energy_meV_per_magnetic_atom": 0}, {"order": "spins opposed in none of the Co2–Co2 pairs at 2.42 Å, none of the Co1–Co2 pairs at 2.43 Å and all of the Co2–Co2 pairs at 4.11 Å", "energy_meV_per_magnetic_atom": 3.1}, {"order": "spins opposed in none of the Co2–Co2 pairs at 2.42 Å, half of the Co1–Co2 pairs at 2.43 Å and all of the Co2–Co2 pairs at 4.11 Å", "energy_meV_per_magnetic_atom": 61}]}, "ground_state": {"method": "r²SCAN", "program": "dft", "energy_above_hull_meV_per_atom": 19}, "notes_on_the_results": {"notes": ["By their coarse meshes of k-points, the list's energies can be several meV off.", "The polarisation is averaged over about 0.1 eV, and is negative since it favours the minority spin.", "The magnetic order is undecided, since the lowest states are too close to rank with confidence. One of them has opposed spins and no net moment, and the values are for another. The opposed moments on Sc are too small to count in the order's name, and over 0.5 μB they would make it ferrimagnetic.", "This is the lowest state found from 20 collinear starts. The list's distances and energies, per Co, are from rougher runs with fewer k-points, on the structure relaxed from parallel spins. With the two compared states relaxed and with the full k-points, the best other state lies 3.0 meV per Co higher. The list leaves out further states, from +94 up."]}}